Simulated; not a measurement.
{"formula": "KUO2(NO3)3", "space_group": "C2/c", "property": "orbital make-up of the electronic states", "method": {"name": "r²SCAN, with Löwdin's projections of the states", "program": "our DFT code", "known_error": "In our tests on 61 crystals, our DFT code and VASP agreed within 0.05 eV on a centre and 1 point on a share nine times in ten, but another choice of orbitals often changes a share by 10 to 60% of itself, and typically moves a centre by 0.1 eV, or by 0.3 for an early metal's d and 0.7 for a metal's p."}, "notes": ["Our DFT code projects the states on free atoms' orbitals, made orthogonal by Löwdin's method, and our own script averages over energy, so counts and shares are approximate.", "A shell's centre is the mean energy of the middle 80% of its filled states, over all its element's atoms, and its marks are the means around their 10% and 90% points. Its count includes its share of the bonds, so a formally empty shell has one too.", "What a shell has below the lowest energy that is counted, as in the 2s bands of N, O and F, is left out, so its count can be short.", "Energies are from the valence-band top, and states are counted down to −12 eV, or −17 for K 3p. A shell may have gaps between its marks, so its centre is a mean and needn't be a level. Weight in a distant band can pull a mark far out, and the centre too.", "In reality the 5f states of U are much changed by spin–orbit coupling and by correlation, which are left out, so their figures are only a rough guide.", "The shares of the highest filled and the lowest empty state are means over any states that are degenerate with them. Those within 0.3 eV can differ, since a flatter band nearby can outweigh that state.", "The rest of the states lies in shells that aren't named, such as most elements' outer s, or in no orbital, as between the atoms. Most metals' empty p shells aren't projected on, so their neighbours' counts and shares take in part of that weight.", "The d shell of U is wide enough to take in part of the neighbours' states, so its weight in the filled states can be too high.", "The remaining notes are on the crystal's structure and ground state.", "Where empty 5f levels set the gap, that in r²SCAN can be far narrower than a hybrid functional's, and we haven't tested it against measurement.", "With spin–orbit coupling a gap in r²SCAN is usually too narrow, so it needn't be nearer the real one than the gap without."], "values": {"filled_shells": {"K 3p": {"electrons_per_atom": 6.0, "centre_eV": -10.52, "lower_mark_eV": -10.7, "upper_mark_eV": -10.2}, "U 6d": {"electrons_per_atom": 1.7, "centre_eV": -3.24, "lower_mark_eV": -7.6, "upper_mark_eV": -1.2}, "U 5f": {"electrons_per_atom": 2.6, "centre_eV": -1.29, "lower_mark_eV": -3.3, "upper_mark_eV": -0.2}, "N 2p": {"electrons_per_atom": 1.8, "centre_eV": -7.31, "lower_mark_eV": -7.6, "upper_mark_eV": -6.7}, "O 2p": {"electrons_per_atom": 4.4, "centre_eV": -2.54, "lower_mark_eV": -7.6, "upper_mark_eV": -0.4}}, "shares_within_0.3_eV_of_the_valence_band_top_percent": {"O 2p": 88, "U 5f": 7, "U 6d": 2, "the rest": 3}, "shares_within_0.3_eV_of_the_conduction_band_bottom_percent": {"U 5f": 97, "O 2p": 2, "the rest": 1}, "shares_of_the_highest_filled_state_percent": {"O 2p": 90, "U 5f": 5, "U 6d": 2, "the rest": 3}, "shares_of_the_lowest_empty_state_percent": {"U 5f": 98, "O 2p": 1, "the rest": 1}}, "structure": {"cell": {"a": 13.427, "b": 9.836, "c": 7.776, "beta": 115.69}, "sites": [["K", "4c", 0.25, 0.25, 0], ["U", "4e", 0, 0.2299, 0.25], ["N", "4e", 0, 0.5244, 0.25], ["N", "8f", 0.164, 0.0768, 0.5698], ["O", "4e", 0, 0.6474, 0.25], ["O", "8f", 0.0682, 0.455, 0.3902], ["O", "8f", 0.0971, 0.019, 0.4162], ["O", "8f", 0.0981, 0.2313, 0.1552], ["O", "8f", 0.1484, 0.2041, 0.5799], ["O", "8f", 0.2372, 0.0158, 0.6972]], "relaxed_in": "r²SCAN", "starting_structure": "a calculated one from the Materials Project"}, "ground_state": {"method": "r²SCAN", "program": "our DFT code", "energy_above_hull_meV_per_atom": 0, "magnetic_order": "none"}, "notes_on_the_results": {"notes": ["The highest energy at which K 3p holds most of the states is −10.15 eV, and the next band begins 0.30 eV above that."]}, "run_times": {"this_property": ["Our DFT code, r²SCAN single point with density of states (32 atoms, 4×4×4 k-mesh, 8×8×8 k-mesh for the density of states): 1.8 min on 16 vCPUs (AMD EPYC)."]}}